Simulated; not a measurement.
{"formula": "CsCrH2F6", "space_group": "C2/c", "property": "magnetic ground state among collinear orders", "method": {"name": "r²SCAN+U+rVV10 (U = 1 eV on Cr)", "program": "dft", "known_error": "On oxides and halides with a U in our tests, it told rightly whether a magnet has a net moment or is an antiferromagnet in 158 of 184, missed measured ordered moments by 0.3 μB on average, and gave an order to 10 of 11 that really have none. Its competing phases and elements may have used any of our builds. Put on one zero, their energies agreed within 0.13 meV per atom in nine of ten, but about one magnetic run in fifty ended in another state."}, "notes": ["The moments are spins alone, and a site's is that within a sphere whose radius is about 0.4 of its atom's shortest bond.", "In our tests on five chlorides and bromides, the gap in r²SCAN with a U was up to 1.5 eV too narrow. We have tested no fluoride, whose gap may be several eV too narrow."], "caution": "Some of these results are doubtful; see the notes after them.", "values": {"magnetic_order": "ferromagnetic", "kind_of_order_is_decided_in_this_method": false, "net_moment_μB_per_formula_unit": 3.0, "magnetisation_T": 0.26, "site_moments_μB": {"Cr": 2.38}, "list_of_orders": [{"order": "spins opposed in none of the Cr–Cr pairs at 3.07 Å and all at 6.51 Å", "energy_meV_per_magnetic_atom": 0.0}, {"order": "spins opposed in none of the Cr–Cr pairs at 3.07 Å and half at 6.51 Å", "energy_meV_per_magnetic_atom": 0.0}, {"order": "parallel spins", "energy_meV_per_magnetic_atom": 0}, {"order": "spins opposed in 1/4 of the Cr–Cr pairs at 3.07 Å and half at 6.51 Å", "energy_meV_per_magnetic_atom": 1.2}, {"order": "spins opposed in all of the Cr–Cr pairs at 3.07 Å and all at 6.51 Å", "energy_meV_per_magnetic_atom": 4.7}]}, "structure": {"cell": {"a": 9.438, "b": 10.636, "c": 5.503, "beta": 97.04}, "sites": [["Cs", "4e", 0, 0.1506, 0.25], ["Cr", "4e", 0, 0.5639, 0.25], ["H", "8f", 0.1515, 0.1861, 0.8085], ["F", "8f", 0.0999, 0.4344, 0.4596], ["F", "8f", 0.1272, 0.3133, 0.8908], ["F", "8f", 0.1516, 0.0992, 0.7559]], "relaxed_in": "r²SCAN+U+rVV10 (U = 1 eV on Cr)", "starting_structure": "a calculated one from the Alexandria database"}, "ground_state": {"method": "r²SCAN+U+rVV10", "program": "dft", "energy_above_hull_meV_per_atom": 41}, "notes_on_the_results": {"notes": ["By their coarse meshes of k-points, the list's energies can be several meV off.", "The magnetic order is undecided, since the lowest states are too close to rank with confidence. One of them has opposed spins and no net moment, and the values are for another.", "This is the lowest state found from 17 collinear starts. The list's distances and energies, per Cr, are from rougher runs with fewer k-points, on the structure relaxed from parallel spins. With the full k-points, and relaxed only where that promised a gain, the best other state lies within 0.1 meV per Cr of it. In the rougher runs, an opposed order at +2.4 meV per Cr has a gap in r²SCAN+U+rVV10 that is 0.21 eV wider than parallel spins'. The list leaves out further states, from +2.4 up."]}}